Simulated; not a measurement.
{"formula": "Ba2HfZrSe6", "space_group": "Fm-3m", "property": "relaxed structure and formation energy", "method": {"name": "r²SCAN+rVV10", "program": "dft"}, "notes": ["A learned potential took the relaxation's first steps, and DFT finished it. No distortion of lower symmetry was looked for, except any that an order of spins or orbitals brings, so the crystal may be unstable against one.", "The values with spin–orbit coupling rest on a further run, with no atom moved. All the others leave it out.", "The hull is built from a list of measured and predicted phases of these elements, in the same method. Most of those were relaxed by a learned potential and then loosely by DFT, which in a few left the potential's cell as it was.", "In our tests the cohesive energies of 22 transition metals missed by 0.4 eV per atom on average, and a compound carries its elements' errors in proportion.", "The formation energy is relative to bcc Ba, hcp Hf, ω-Zr (lower in r²SCAN+rVV10 than its usual form) and trigonal Se.", "Our list of phases has no other structure of this formula, so none was compared.", "With spin–orbit coupling a gap in r²SCAN+rVV10 is usually too narrow, so it needn't be nearer the real one than the gap without."], "caution": "Some of these results are doubtful; see the notes after them.", "values": {"formation_energy_eV_per_atom": -1.862, "energy_above_hull_meV_per_atom": 90, "cohesive_energy_eV_per_atom": 5.2, "band_gap_eV": 0.46, "gap_is_direct": true, "least_direct_gap_eV": 0.46, "density_g_per_cm3": 5.95, "volume_Å3_per_atom": 28.43, "magnetic_order": "none", "formation_energy_with_spin_orbit_eV_per_atom": -1.861, "band_gap_with_spin_orbit_eV": 0.34, "least_direct_gap_with_spin_orbit_eV": 0.34, "dimensions_of_bonding": 3, "is_polar": false, "nearest_neighbours_Å": {"Hf–Se": 2.6, "Zr–Se": 2.62, "Ba–Se": 3.69}, "neighbours": {"Ba": "12 Se at 3.69 Å [BaSe₁₂ cuboctahedron]", "Hf": "6 Se at 2.60 Å [HfSe₆ octahedron]", "Zr": "6 Se at 2.62 Å [ZrSe₆ octahedron]", "Se": "1 Hf at 2.60 Å, 1 Zr at 2.62 Å (Hf–Se–Zr 180°) and 4 Ba at 3.69 Å"}, "lowest_mixture_of_other_formulas": [{"formula": "BaHfSe3", "space_group": "Pnma", "share_of_atoms": 0.5, "formation_energy_eV_per_atom": -1.942, "structure_is_from": "our own calculations"}, {"formula": "BaZrSe3", "space_group": "Pnma", "share_of_atoms": 0.5, "formation_energy_eV_per_atom": -1.963, "structure_is_from": "the Materials Project"}], "energy_above_that_mixture_meV_per_atom": 90}, "structure": {"cell": {"a": 10.438}, "sites": [["Ba", "8c", 0.25, 0.25, 0.25], ["Hf", "4a", 0, 0, 0], ["Zr", "4b", 0.5, 0.5, 0.5], ["Se", "24e", 0.249, 0, 0]], "relaxed_in": "r²SCAN+rVV10", "before_relaxation": {"source": "a calculated one from the Alexandria database", "space_group": "Pmmn", "origin_choice": 2, "cell": {"a": 7.455, "b": 10.537, "c": 7.451}, "sites": [["Ba", "4e", 0.25, 0.5002, 0.2492], ["Hf", "2a", 0.25, 0.25, 0.7564], ["Zr", "2b", 0.25, 0.75, 0.7429], ["Se", "4e", 0.25, 0.0012, 0.7494], ["Se", "4f", 0.0062, 0.25, 0.4973], ["Se", "4f", 0.5037, 0.25, 0.9947]]}}, "notes_on_the_results": {"notes": ["With a gap as narrow as this crystal's, r²SCAN+rVV10 can put the wrong valley lowest, as it does in Ge.", "The crystal's relaxation began in space group Pmmn with 20 atoms in the primitive cell, and ended within 0.03 Å of the higher symmetry of space group Fm-3m.", "Through its 12 Se, Ba shares faces with 6 Ba, 4 Hf and 4 Zr, and corners with 12 Ba. Through its 6 Se, Hf shares faces with 8 Ba, and corners with 6 Zr. Through its 6 Se, Zr shares faces with 8 Ba, and corners with 6 Hf.", "No moments survive from a start with parallel spins.", "The band gap is direct, at Γ.", "In r²SCAN+rVV10, a gap as narrow as this crystal's is often half the real one, or less."], "on_the_method": {"known_error": "On compounds with a large volume per atom in our tests, it missed measured formation enthalpies by 0.06 eV per atom and volumes by 1.7% on average. Its competing phases and elements may have used any of our builds. Put on one zero, their energies agreed within 0.13 meV per atom in nine of ten, but about one magnetic run in fifty ended in another state."}}, "run_times": {"relaxation_and_ground_state": ["The learned potential PET-MAD, first guess at the structure, which DFT may not use (20 atoms): 16 s on 4 vCPUs (AMD EPYC).", "r²SCAN+rVV10 single point, 2 runs (20 atoms): 16 s (64 k-points) and 17 s (3×3×3 k-mesh, spin-polarised) on 16 vCPUs (AMD EPYC).", "r²SCAN+rVV10 single point, 4 runs (10 atoms): from 7 s (3×3×3 k-mesh, spin-polarised) to 9 s (5×5×5 k-mesh) on 4 vCPUs (AMD EPYC), summing to 32 s.", "r²SCAN+rVV10 relaxation, 2 runs (20 atoms): 14 s (72 k-points, 2 steps) and 26 s (36 k-points, 8 steps) on 16 vCPUs (AMD EPYC).", "r²SCAN+rVV10 relaxation (10 atoms, 4×4×4 k-mesh, 3 steps): 14 s on 4 vCPUs (AMD EPYC).", "r²SCAN+rVV10 single point with band energies, 2 runs (10 atoms, 5×5×5 k-mesh): 5 s (bands at 2 k-points) and 10 s (bands at 32 k-points) on 4 vCPUs (AMD EPYC).", "r²SCAN+rVV10+SOC single point with band energies, 2 runs (10 atoms, 4×4×4 k-mesh): 10 s (bands at 5 k-points) and 11 s (with a search for the band edges over many further k-points) on 16 vCPUs (AMD EPYC).", "Together these used 30 vCPU-minutes."]}}